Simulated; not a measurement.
{"formula": "CuMg14AlO16", "space_group": "P4/mmm", "property": "relaxed structure and formation energy", "method": {"name": "r²SCAN", "program": "dft", "known_error": "On oxides and halides in our tests, it missed measured formation enthalpies by 0.07 eV per atom and volumes by 1% on average. Its competing phases and elements may have used one too. Put on one zero, their energies agreed within 0.13 meV per atom in nine of ten, but about one magnetic run in fifty ended in another state."}, "notes": ["A learned potential took the relaxation's first steps, and DFT finished it. No distortion of lower symmetry was looked for, except any that an order of spins or orbitals brings, so the crystal may be unstable against one.", "The hull is built from a list of measured and predicted phases of these elements, in the same method. Most of those were relaxed by a learned potential and then loosely by DFT, which in a few left the potential's cell as it was.", "In our tests the cohesive energies of 22 transition metals missed by 0.4 eV per atom on average, and a compound carries its elements' errors in proportion.", "A label such as Mg1 counts that element's sites, in the structure's order.", "The formation energy is relative to fcc Cu, hcp Mg, fcc Al and O₂ molecules.", "The relaxed crystal is itself among the listed phases, one from the Materials Project.", "r²SCAN binds monovalent Cu in oxides too weakly against divalent Cu and the metal, by about 0.1 eV for each Cu atom in our test against measurement. So it makes Cu₂O unstable against CuO and Cu, though the real one is stable.", "r²SCAN puts Cu's and Ag's filled d levels too high, so such a compound's gap is typically 0.8 to 1.5 eV too narrow, and can close."], "caution": "Some of these results are doubtful; see the notes after them.", "values": {"formation_energy_eV_per_atom": -2.818, "energy_above_hull_meV_per_atom": 71, "cohesive_energy_eV_per_atom": 5.22, "band_gap_eV": 0.98, "density_g_per_cm3": 3.83, "volume_Å3_per_atom": 9.3, "magnetic_order": "none", "dimensions_of_bonding": 3, "is_polar": false, "nearest_neighbours_Å": {"Al–O": 1.93, "Mg–O": 1.95, "Cu–O": 2.09}, "neighbours": {"Cu": "6 O (2 at 2.09 and 4 at 2.27 Å) [CuO₆ octahedron]", "Mg1, Mg2, Mg3 and Mg4": "6 O at 1.95 to 2.29 Å [MgO₆ octahedron, uneven bonds, angles 78 to 101°]", "Al": "6 O (4 at 1.93 and 2 at 2.09 Å) [AlO₆ octahedron]", "O1": "4 Mg at 2.07 Å and 2 Cu at 2.09 Å", "O2": "2 Al at 2.09 Å and 4 Mg at 2.13 Å", "O3 and O4": "6 Mg at 2.09 to 2.15 Å", "O5": "5 Mg (1 at 1.95, 2 at 2.08 and 2 at 2.10 Å) and 1 Cu at 2.27 Å", "O6": "1 Al at 1.93 Å and 5 Mg (2 at 2.10, 2 at 2.17 and 1 at 2.29 Å)"}, "shortest_distances_of_other_pairs_Å": {"Cu–Mg": 2.92, "Mg–Mg": 2.93, "Mg–Al": 2.98}, "lowest_mixture_of_other_formulas": [{"formula": "MgO", "space_group": "Fm-3m", "share_of_atoms": 0.844, "formation_energy_eV_per_atom": -2.973, "structure_is_from": "the Materials Project"}, {"formula": "MgAl2O4", "space_group": "Fd-3m", "share_of_atoms": 0.109, "formation_energy_eV_per_atom": -3.254, "structure_is_from": "the Materials Project"}, {"formula": "CuO", "space_group": "C2/c", "share_of_atoms": 0.031, "formation_energy_eV_per_atom": -0.771, "structure_is_from": "the Materials Project"}, {"formula": "Cu", "share_of_atoms": 0.016}], "energy_above_that_mixture_meV_per_atom": 71}, "structure": {"cell": {"a": 8.441, "c": 4.178}, "sites": [["Cu", "1a", 0, 0, 0], ["Mg", "2f", 0, 0.5, 0], ["Mg", "4j", 0.2447, 0.2447, 0], ["Mg", "4m", 0.2453, 0, 0.5], ["Mg", "4o", 0.2479, 0.5, 0.5], ["Al", "1c", 0.5, 0.5, 0], ["O", "1b", 0, 0, 0.5], ["O", "1d", 0.5, 0.5, 0.5], ["O", "2e", 0, 0.5, 0.5], ["O", "4k", 0.2509, 0.2509, 0.5], ["O", "4l", 0.269, 0, 0], ["O", "4n", 0.2717, 0.5, 0]], "relaxed_in": "r²SCAN", "before_relaxation": {"source": "a calculated one from the Alexandria database", "space_group": "P4/mmm", "cell": {"a": 8.549, "c": 4.223}, "sites": [["Cu", "1a", 0, 0, 0], ["Mg", "2f", 0, 0.5, 0], ["Mg", "4j", 0.2446, 0.2446, 0], ["Mg", "4m", 0.2453, 0, 0.5], ["Mg", "4o", 0.2482, 0.5, 0.5], ["Al", "1c", 0.5, 0.5, 0], ["O", "1b", 0, 0, 0.5], ["O", "1d", 0.5, 0.5, 0.5], ["O", "2e", 0, 0.5, 0.5], ["O", "4k", 0.2508, 0.2508, 0.5], ["O", "4l", 0.2695, 0, 0], ["O", "4n", 0.2723, 0.5, 0]]}}, "notes_on_the_results": {"notes": ["Through its 6 O, Cu shares edges with 12 Mg, and corners with 2 Cu (Cu–O–Cu 180°) and 4 Mg. Through its 6 O, each Mg shares edges with 0 to 2 Cu, 10 to 12 Mg and 0 to 2 Al, and corners with 0 to 2 Cu, 2 to 6 Mg (Mg–O–Mg 168 to 180°) and 0 to 2 Al. Through its 6 O, Al shares edges with 12 Mg, and corners with 4 Mg and 2 Al (Al–O–Al 180°).", "Another structure of this formula, one from the Materials Project in space group Pmmm, lies 16 meV per atom below the crystal. That structure has a formation energy of −2.833 eV per atom and 9.3 Å³ per atom, and is listed with 32 atoms in its primitive cell. On its own mesh of k-points, that structure's gap is 1.2 eV in r²SCAN.", "No lower state came from starting with parallel or opposed spins.", "Whether the band gap is direct is left open, since the calculated cell is nearly 16 copies of a smaller one, whose bands it folds together."]}, "run_times": {"relaxation_and_ground_state": ["The learned potential PET-MAD, first guess at the structure, which DFT may not use (32 atoms): 11 s on 4 vCPUs (AMD EPYC).", "r²SCAN single point, 3 runs (32 atoms): from 11 s (54 k-points, light settings) to 23 s (32 k-points, spin-polarised) on 4 vCPUs (AMD EPYC), summing to 46 s.", "r²SCAN single point, 3 runs: from 10 s (32 atoms, 160 k-points) to 12 s (64 atoms, 3×3×3 k-mesh, spin-polarised, light settings) on 16 vCPUs (AMD EPYC), summing to 33 s.", "r²SCAN relaxation (32 atoms, 72 k-points, 5 steps): 10 s on 16 vCPUs (AMD EPYC).", "r²SCAN single point with band energies, 2 runs (32 atoms, 72 k-points): 15 s (bands at 73 k-points) and 15 s (bands at 14 k-points) on 16 vCPUs (AMD EPYC).", "Together these used 23 vCPU-minutes."]}}